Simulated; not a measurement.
{"film": "amorphous In–Ga oxide (In:Ga = 3:1)", "defect": "one added H", "method": "Plane-wave PAW DFT in VASP 6.6.1, with the potentials In_d, Ga_d_GW, Zn, O and H, at 450 eV, in a periodic amorphous cell of about 72 metal atoms, made self-consistent at the one k-point (¼, ¼, ¼). Each run begins with a rough one in PBEsol, which in a charged cell gives a BRMIX warning, as it starts from neutral atoms. Every run is a single point at a structure that r²SCAN relaxed in our DFT code, in a cell that a learned potential had quenched. A defect's structure is a minimum from a search about one site. It needn't be the lowest there, nor its charge the stable one. The cell has one defect for about 100 O, and a uniform background cancels any charge. Its O are matched to the perfect film's by the least movement, which also names any vacant site, and a distance from the defect is from the nearest of that site and its H. The O K edge is the absorption of X-rays by one O's 1s electron, in the dipole approximation, as the mean of three polarisations. The cell is made self-consistent, without spin, with a whole 1s electron or half of one taken from that O and from the cell, in the meta-GGA r²SCAN or LAK. With that density held, the empty levels are found at four special k-points. A line's energy is its level, plus the cost in total energy of the whole hole in the same functional, plus one constant for each method, which puts crystalline ZnO's highest peak at 537.6 eV, the median of seven published spectra, which span 1.1 eV. Lines are Gaussians, 1 eV wide at half height, and there are no vibrations or excitations of a second electron. Everything is for 528 to 548 eV. The edge is where the cross-section first reaches 0.25 Mb, the mean energy is weighted by it, and a peak is a maximum that stands out by 3% of the highest. An initial-state shift is the depth of r²SCAN's 1s level with no hole, less the mean in the perfect cell. For that, the levels of the half of the atoms that lie furthest from the defect are aligned with the perfect cell's. The O is the hydroxyl's, or at a vacancy the one within 4 Å whose level the vacancy changes most, up or down. It's compared with the O at the same site of the perfect film. A film's spectrum would be the mean over all its O. The initial-state shifts aren't corrected for the charged defect's periodic images or background. In, Ga and Zn count as bonded to O within 2.65, 2.35 and 2.5 Å, and to H within 2.45, 2.2 and 2.25, and H to O within 1.3.", "film's_making": "The film is modelled by 8 cubic, periodic and stoichiometric cells of 180 atoms, with no surface and no hydrogen of their own. A learned potential cooled each from a melt, at 10 K/ps from 1,900 to 700 K, at no pressure. r²SCAN relaxed the cells to zero pressure, though a cube keeps a shear stress of about 1 GPa, and aged them: it put a vacancy (neutral, and +2) or a proton at each O, or a hydride beside each metal atom, relaxed, undid that and relaxed again, and kept any form that was over 0.04 eV lower with no O–O or metal–metal bond. A wider search can still find lower ones. A sputtered or ALD film isn't made so, and its structure may differ.", "known_errors": "At three sites in r²SCAN with a whole hole, a 3×3×3 mesh in place of the four k-points changed the cross-section by 1% on average, and moved the edge and peaks by at most 0.1 eV, though a faint peak can come or go. No larger cell was tried, and no second code has repeated a spectrum.", "lab_check": "Six measured peaks of crystalline β-Ga₂O₃, In₂O₃ and Mg(OH)₂ were compared with our nearest ones. On the scale that we had fixed beforehand, from the highest peaks of ZnO and MgO, r²SCAN's with a whole hole were 1.0 eV off on average, or 30% of the peaks' spacing, which misses our bar of 15%. That matched different peaks of MgO, so after seeing the spectra we set the scale here on ZnO alone. On it the miss is 0.5 eV (15%) with a whole hole in either functional, which is no fresh test. Half a hole does as well on the oxides, but gives no separate first peak in the hydroxide. The heights weren't checked, and we found no measured spectrum of a film like these or of a defect.", "series": "O K edges: added H atoms in amorphous In–Ga oxide (In:Ga = 3:1)", "cell": {"name": "cell 1, site 87", "atoms_with_no_defect": "In54 Ga18 O108", "side_Å": 13.27, "film's_density_g/cm³": 6.51}, "charge": "+1", "hydrogen_is": "a hydroxyl", "atoms_within_4_Å_of_the_defect_or_described_below,_by_their_numbers_in_this_cell,_xyz_in_Å": "H 180: 0.00 0.00 0.00; O 85: -0.32 0.02 0.92; O 86: 1.25 -0.07 -1.85; In 1: -0.90 -2.10 1.05; O 87: -1.84 -1.54 -1.05; In 38: -1.48 1.96 1.03; O 72: 0.50 2.61 0.30; O 94: 2.54 0.22 0.87; In 14: 2.07 1.59 -0.73; O 138: 0.91 -2.65 -0.04; In 5: 1.29 0.96 2.38; O 140: -2.35 1.54 -0.89; In 51: 2.67 -1.62 -0.67; Ga 68: -2.96 -0.13 -1.37; O 84: -0.70 1.27 3.24; O 107: -2.39 -1.49 2.43; Ga 54: 0.96 0.56 -3.57; In 49: -0.44 -2.19 -3.25", "about_this_form": ["The perfect film here is a lower form of the cell, to which the search for this defect led."], "O": "atom 85", "is": "a hydroxyl's O", "neighbours_(and_how_many_O_each_metal_has)": "In at 2.20 Å (6 O), In at 2.27 Å (6 O), In at 2.37 Å (5 O); H at 0.977 Å", "from_the_defect_Å": 0.98, "in_the_perfect_film": "In at 2.09 Å (6 O), In at 2.13 Å (5 O), In at 2.13 Å (5 O)", "moved_from_there_Å": 0.33, "initial-state_shift_in_r²SCAN_eV": 1.09, "of_which_the_change_from_the_perfect_film_eV": 1.55, "absorption_in_the_perfect_film": {"cross-section_in_Mb_at_every_0.5_eV_from_528_eV": {"r²SCAN, whole hole": "0.00 0.00 0.00 0.00 0.02 0.08 0.21 0.40 0.64 0.84 0.89 0.84 0.72 0.61 0.49 0.46 0.53 0.59 0.63 0.72 0.83 0.88 0.83 0.64 0.46 0.39 0.35 0.34 0.40 0.39 0.35 0.35 0.37 0.34 0.30 0.27 0.28 0.29 0.30 0.34 0.36", "r²SCAN, half a hole": "0.00 0.00 0.01 0.02 0.07 0.16 0.27 0.42 0.62 0.80 0.95 0.97 0.82 0.64 0.53 0.58 0.63 0.64 0.73 0.87 0.99 1.07 1.01 0.81 0.65 0.52 0.46 0.49 0.48 0.42 0.41 0.44 0.44 0.38 0.33 0.32 0.31 0.31 0.34 0.36 0.37", "LAK, whole hole": "0.00 0.00 0.00 0.01 0.03 0.09 0.22 0.40 0.63 0.81 0.86 0.82 0.72 0.62 0.51 0.46 0.53 0.60 0.63 0.70 0.79 0.81 0.75 0.59 0.43 0.38 0.34 0.34 0.39 0.40 0.36 0.35 0.36 0.33 0.29 0.27 0.27 0.29 0.30 0.33 0.35"}, "peaks_in_eV_(and_Mb)": {"r²SCAN, whole hole": "532.9 (0.89), 538.5 (0.88), 542.2 (0.41)", "r²SCAN, half a hole": "533.3 (0.99), 538.6 (1.07), 541.7 (0.50), 543.7 (0.45)", "LAK, whole hole": "533.0 (0.87), 538.4 (0.81), 542.2 (0.41)"}, "edge_eV": {"r²SCAN, whole hole": 531.12, "r²SCAN, half a hole": 530.91, "LAK, whole hole": 531.09}, "mean_energy_eV": {"r²SCAN, whole hole": 538.14, "r²SCAN, half a hole": 538.21, "LAK, whole hole": 538.11}}, "absorption_with_the_defect": {"cross-section_in_Mb_at_every_0.5_eV_from_528_eV": {"r²SCAN, whole hole": "0.00 0.00 0.00 0.00 0.00 0.00 0.00 0.00 0.01 0.04 0.12 0.28 0.50 0.79 1.05 1.32 1.54 1.31 0.90 0.77 0.81 0.76 0.61 0.60 0.72 0.78 0.73 0.60 0.47 0.38 0.33 0.35 0.38 0.39 0.39 0.40 0.42 0.41 0.36 0.31 0.31", "r²SCAN, half a hole": "0.00 0.00 0.00 0.00 0.00 0.00 0.00 0.01 0.03 0.08 0.17 0.29 0.47 0.66 0.74 0.74 0.81 0.93 0.95 1.03 1.22 1.20 0.99 0.90 0.92 0.96 0.94 0.82 0.65 0.51 0.44 0.45 0.46 0.46 0.46 0.50 0.52 0.47 0.39 0.37 0.38", "LAK, whole hole": "0.00 0.00 0.00 0.00 0.00 0.00 0.00 0.00 0.01 0.03 0.10 0.25 0.46 0.78 1.16 1.51 1.62 1.26 0.83 0.70 0.72 0.71 0.59 0.54 0.65 0.75 0.72 0.61 0.49 0.39 0.34 0.34 0.37 0.39 0.40 0.39 0.40 0.40 0.36 0.32 0.31"}, "peaks_in_eV_(and_Mb)": {"r²SCAN, whole hole": "536.0 (1.55), 540.5 (0.78), 546.1 (0.42)", "r²SCAN, half a hole": "538.2 (1.26), 540.6 (0.96), 545.9 (0.52)", "LAK, whole hole": "535.9 (1.63), 540.6 (0.75), 546.1 (0.40)"}, "edge_eV": {"r²SCAN, whole hole": 533.41, "r²SCAN, half a hole": 533.36, "LAK, whole hole": 533.5}, "mean_energy_eV": {"r²SCAN, whole hole": 539.18, "r²SCAN, half a hole": 539.78, "LAK, whole hole": 539.15}}, "change_from_the_perfect_film_eV": {"edge": {"r²SCAN, whole hole": 2.29, "r²SCAN, half a hole": 2.45, "LAK, whole hole": 2.4}, "mean energy": {"r²SCAN, whole hole": 1.04, "r²SCAN, half a hole": 1.57, "LAK, whole hole": 1.04}}, "run_times": ["r²SCAN ground state, with core levels and field gradients, in VASP, 2 runs (180 to 181 atoms): 748 to 853 s each on 16 vCPUs (Intel Xeon).", "r²SCAN single point with a core hole, and its absorption at that density, in VASP, 2 runs (180 to 181 atoms): 2,820 to 3,182 s each on 16 vCPUs (AMD EPYC).", "r²SCAN single point with half a core hole, and its absorption at that density, in VASP, 2 runs (180 to 181 atoms): 2,545 to 2,576 s each on 16 vCPUs (AMD EPYC, Intel Xeon).", "LAK single point with a core hole, and its absorption at that density, in VASP, 2 runs (180 to 181 atoms): 2,038 to 3,481 s each on 16 vCPUs (AMD EPYC).", "LAK ground state, with core levels and field gradients, in VASP, 2 runs (180 to 181 atoms): 541 to 1,104 s each on 16 vCPUs (AMD EPYC, Intel Xeon)."]}